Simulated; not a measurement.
{"formula": "Rb2ThRe2N6", "space_group": "C2/m", "property": "relaxed structure and formation energy", "method": {"name": "r²SCAN", "program": "our DFT code", "known_error": "On compounds other than oxides and halides in our tests, it missed measured formation enthalpies by 0.06 eV per atom and volumes by 1.6% on average. Its competing phases and elements may have used any of our builds. Put on one zero, their energies agreed within 0.13 meV per atom in nine of ten, but about one magnetic run in fifty ended in another state."}, "notes": ["The values with spin–orbit coupling rest on a further run, with no atom moved. All the others leave it out. In our tests on ThN and ThTe, the coupling raised the formation energy by 0.01 eV per atom in our DFT code, but by 0.06 and 0.03 in VASP.", "The hull is built from a list of measured and predicted phases of these elements, in the same method. Most of those were relaxed by a learned potential and then loosely by DFT, which in a few left the potential's cell as it was.", "In our tests the cohesive energies of 22 transition metals missed by 0.4 eV per atom on average, and a compound carries its elements' errors in proportion.", "In our tests the cohesive energies of Th to Cm missed by up to 1 eV per atom.", "A label such as N1 counts that element's sites, in the structure's order.", "The formation energy is relative to bcc Rb, fcc Th, hcp Re and N₂ molecules.", "Our list of phases has no other structure of this formula, so none was compared.", "Thorium has no stable isotope, so this crystal is radioactive.", "The gap in r²SCAN is typically 20 to 30% too narrow, by our tests."], "structure": {"cell": {"a": 11.014, "b": 6.316, "c": 7.418, "beta": 121.36}, "sites": [["Rb", "4i", 0.2126, 0, 0.6726], ["Th", "2a", 0, 0, 0], ["Re", "4i", 0.4437, 0, 0.2897], ["N", "4i", 0.2584, 0, 0.1844], ["N", "8j", 0.0106, 0.2642, 0.2432]], "relaxed_in": "r²SCAN", "before_relaxation": {"source": "a calculated one from the Alexandria database", "space_group": "C2/m", "cell": {"a": 11.1, "b": 6.374, "c": 7.495, "beta": 120.69}, "sites": [["Rb", "4i", 0.2171, 0, 0.6722], ["Th", "2a", 0, 0, 0], ["Re", "4i", 0.4386, 0, 0.2902], ["N", "4i", 0.2549, 0, 0.1988], ["N", "8j", 0.0006, 0.2638, 0.2334]]}}, "values": {"formation_energy_eV_per_atom": -0.692, "energy_above_hull_meV_per_atom": 33, "cohesive_energy_eV_per_atom": 5.35, "band_gap_eV": 1.43, "gap_is_direct": false, "least_direct_gap_eV": 1.88, "density_g_per_cm3": 6.48, "volume_Å3_per_atom": 20.03, "magnetic_order": "none", "formation_energy_with_spin_orbit_eV_per_atom": -0.679, "band_gap_with_spin_orbit_eV": 1.4, "least_direct_gap_with_spin_orbit_eV": 1.81, "dimensions_of_bonding": 3, "is_polar": false, "nearest_neighbours_Å": {"Re–N": 1.77, "Th–N": 2.42, "Rb–N": 3.15}, "neighbours": {"Rb": "9 N at 3.15 to 3.56 Å [1 more N at 3.91 Å]", "Th": "6 N (4 at 2.42 and 2 at 2.43 Å) [ThN₆ octahedron]", "Re": "3 N at 1.77 Å and 1 Re at 2.69 Å [ReN₃, with angles of 114 and 115°]", "N1": "1 Re at 1.77 Å, 1 Th at 2.43 Å and 3 Rb (2 at 3.29 and 1 at 3.56 Å)", "N2": "1 Re at 1.77 Å, 1 Th at 2.42 Å and 3 Rb (1 at 3.15, 1 at 3.24 and 1 at 3.29 Å)"}, "shortest_distances_of_other_pairs_Å": {"Rb–Re": 3.65}, "lowest_mixture_of_other_formulas": [{"formula": "Rb2ReN3", "space_group": "Cmce", "share_of_atoms": 0.545, "formation_energy_eV_per_atom": -0.472, "structure_is_by_analogy": true}, {"formula": "ThReN3", "space_group": "Ima2", "share_of_atoms": 0.455, "formation_energy_eV_per_atom": -1.027, "structure_is_from": "Alexandria"}], "energy_above_that_mixture_meV_per_atom": 33}, "notes_on_the_results": {"notes": ["DFT reaches this structure both by itself and after a learned potential has taken the relaxation's first steps. No distortion of lower symmetry was looked for, except any that an order of spins or orbitals brings, so the crystal may be unstable against one.", "Through its 6 N, Th shares corners with 6 Re. Through its 3 N, Re shares corners with 3 Th. That count leaves out Rb.", "No moments survive from a start with parallel spins.", "The band gap is indirect, from Γ to the zone-boundary point k = (0.5, 0.5, 0). The least direct gap lies at the zone-boundary point k = (0.5, 0.5, 0). Here k is in the reciprocal axes of the conventional cell."]}, "run_times": {"relaxation_and_ground_state": ["The learned potential PET-MAD, first guess at the structure, which DFT may not use (11 atoms): 15 s on 4 vCPUs (AMD EPYC).", "Our DFT code, r²SCAN single point, 4 runs (11 atoms): from 7 s (30 k-points) to 18 s (180 k-points) on 4 vCPUs (Intel Xeon), summing to 46 s.", "Our DFT code, r²SCAN relaxation, 2 runs (11 atoms): 16 s (3×3×3 k-mesh, 6 steps) and 23 s (45 k-points, 8 steps) on 4 vCPUs (Intel Xeon).", "Our DFT code, r²SCAN single point with band energies (11 atoms, 45 k-points, bands at 108 k-points): 10 s on 16 vCPUs (Intel Xeon).", "Our DFT code, r²SCAN single point with band energies (11 atoms, 45 k-points, bands at 58 k-points): 14 s on 4 vCPUs (Intel Xeon).", "Our DFT code, r²SCAN+SOC single point with band energies (11 atoms, 30 k-points, bands at 10 k-points): 7 s on 16 vCPUs (Intel Xeon).", "Together these used 12 vCPU-minutes."]}}